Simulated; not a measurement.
{"formula": "Sc2PdAl3", "space_group": "R-3m", "property": "Bader charges", "method": {"name": "r²SCAN, with Bader's analysis of the density", "program": "our DFT code", "known_error": "In our tests on over 100 crystals, our DFT code's and VASP's mean charges of an element differed by 0.01 e in the median, and by about 0.3 e at most, in perchlorates, where our DFT code's match a calculation with all the electrons."}, "notes": ["A Bader charge is not an oxidation state: in a salt it's usually smaller, and in an alloy it also counts how the atoms share the space.", "Our own script averages the atoms' charges, and gives any maximum of the density on a bond between two like atoms of a non-metal or metalloid to those atoms.", "Electrons between the atoms, as in an electride, count as an atom's unless the density has a maximum there."], "values": {"mean_charges_e": {"Sc": 1.45, "Pd": -2.71, "Al": -0.06}, "mean_basin_volumes_Å3": {"Sc": 12.3, "Pd": 28.8, "Al": 17.1}}, "structure": {"cell": {"a": 5.351, "c": 12.672}, "sites": [["Sc", "6c", 0, 0, 0.3752], ["Pd", "3a", 0, 0, 0], ["Al", "9d", 0.5, 0, 0.5]], "relaxed_in": "r²SCAN", "starting_structure": "a calculated one from the Alexandria database"}, "ground_state": {"method": "r²SCAN", "program": "our DFT code", "energy_above_hull_meV_per_atom": 0, "magnetic_order": "none"}, "run_times": {"this_property": ["Our DFT code, r²SCAN single point with Bader charges (6 atoms, 1,024 k-points): 11 s on 4 vCPUs (AMD EPYC)."]}}